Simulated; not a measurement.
{"material": "amorphous Ta₅₃Ti₂₈Nb₁₁Si₈ oxide", "nominal_atomic_percent": {"Nb": 3.31, "O": 69.88, "Si": 2.41, "Ta": 15.96, "Ti": 8.43}, "how_its_cells_were_made": "The learned potential PET-MAD-S 1.6 cooled 6 melts of about 100 atoms (starting temperature 3800 to 4500 K) at 83 to 99 K/ps, with its pressure corrected to DFT's, to 45% of their starting temperature, and then to 300 K in a few ps. VASP, in r²SCAN+rVV10 without spin, then relaxed each glass's atoms and volume at 0 K. Springs kept the hot anions from pairing. So fast a quench leaves more disorder than a real glass has, and the composition may really crystallise or unmix.", "cell": "Number 5 of 6. One cell's values scatter about the glass's.", "atoms_in_the_cell": {"Nb": 3, "O": 72, "Si": 2, "Ta": 17, "Ti": 9}, "structure": {"method": "A learned potential's quench, last relaxed in r²SCAN+rVV10 by our DFT code.", "cubic_cell_side_angstrom": 10.956, "positions_angstrom": {"Nb": [[6.15, 10.17, 7.32], [5.2, 8.91, 10.64], [1.24, 8.36, 2.05]], "O": [[5.38, 9.12, 8.61], [8.33, 9.48, 0.32], [7.3, 10.79, 2.35], [2.2, 9.43, 8.08], [4.49, 3.95, 2.04], [0.95, 2.26, 10.15], [2.41, 5.08, 10.22], [0.61, 6.61, 1.26], [2.22, 5.62, 4.44], [6.55, 7.58, 10.57], [10.83, 0.95, 4.32], [5.53, 4.96, 10.67], [8.35, 7.17, 1.72], [8.47, 7.39, 8.11], [8.06, 5.31, 10.24], [3.57, 10.2, 10.17], [1.62, 3.5, 7.97], [4.96, 2.83, 6.32], [10.51, 8.29, 6.05], [5.81, 10.76, 0.08], [9.63, 10.61, 6.33], [7.2, 4.37, 1.54], [5.02, 8.93, 1.66], [9.23, 3.47, 4.18], [4.75, 0.2, 3.6], [6.1, 2.13, 0.48], [10.07, 9.4, 8.55], [4.24, 10.59, 6.35], [9.13, 5.01, 7.27], [1.07, 9.09, 10.92], [0.66, 8.15, 3.79], [9.52, 1.44, 1.94], [10.64, 3.73, 1.27], [2.95, 7.43, 2.18], [0.6, 5.99, 7.06], [3.79, 2.74, 10.31], [2.08, 10.05, 2.46], [10.03, 0.36, 10.13], [3.33, 5.41, 7.28], [7.46, 3.64, 6.02], [6.99, 8.95, 6.09], [5.61, 0.92, 8.55], [6.54, 3.39, 8.83], [2.7, 1.56, 5.94], [2.89, 1.14, 8.6], [6.17, 2.38, 3.27], [9.85, 7.37, 10.17], [8.82, 2.72, 10.48], [0.58, 1.0, 7.79], [7.12, 5.47, 4.14], [2.26, 4.48, 1.59], [10.4, 5.69, 4.71], [7.85, 10.24, 8.1], [5.49, 6.4, 2.0], [3.79, 7.7, 10.49], [9.31, 9.62, 3.84], [2.56, 7.57, 5.89], [6.4, 0.83, 6.04], [1.6, 7.07, 9.07], [1.49, 10.14, 5.46], [3.91, 0.98, 1.21], [4.5, 4.68, 4.39], [1.08, 1.54, 1.73], [1.1, 3.45, 3.74], [10.89, 5.0, 9.65], [5.58, 6.63, 6.26], [10.32, 9.05, 1.63], [8.35, 6.99, 5.63], [7.03, 8.36, 3.42], [3.32, 2.22, 3.65], [4.7, 7.53, 4.15], [8.47, 1.75, 7.81]], "Si": [[1.54, 2.08, 8.66], [4.52, 7.65, 2.54]], "Ta": [[7.1, 3.47, 10.62], [8.36, 9.13, 2.3], [4.41, 1.4, 5.22], [3.86, 6.19, 5.65], [9.36, 5.88, 8.96], [4.44, 0.91, 10.06], [10.39, 1.98, 0.36], [10.03, 9.16, 10.54], [10.52, 2.47, 3.31], [8.72, 5.05, 5.35], [6.69, 2.46, 7.15], [2.39, 10.82, 6.91], [3.84, 4.33, 0.26], [9.65, 0.34, 8.13], [5.78, 0.81, 2.11], [7.04, 6.25, 0.85], [0.79, 6.88, 5.4]], "Ti": [[2.56, 0.85, 2.44], [0.79, 5.07, 0.47], [2.31, 8.52, 9.67], [1.8, 5.33, 8.29], [8.83, 8.59, 6.9], [10.67, 10.12, 4.91], [2.77, 4.12, 3.39], [6.66, 7.38, 4.92], [5.96, 4.21, 3.19]]}}, "density": {"method": "The volume that VASP's r²SCAN+rVV10 gave after the learned potential's quench.", "known_error": "It was 4% from the measured density (root mean square) in 45 oxide glasses and dense films.", "g_per_cm3": 6.31}, "thermal_conductivity": {"method": "Calculated by the harmonic theory of Allen and Feldman, in r²SCAN+rVV10 without spin, by our plane-wave PAW DFT code. That relaxed the cell's atoms again at its volume, to 0.003 eV/Å, and found its force constants by perturbation theory, at 500 eV and Γ. They were interpolated to 4×4×4 wavevectors, with the long-ranged forces of the Born charges. A mode's diffusivity sums its couplings to the others by the heat flux, and we gave that sum's delta function a Gaussian's standard deviation of 1.1 meV, which is four spacings of the lower half of the modes. The modes have Bose–Einstein statistics, and the structure is frozen at every temperature. Anharmonicity, the long free paths of sound waves, any electrons' heat and a film's interfaces are left out.", "known_error": "It usually reads low, and it failed its check on films. For about 55 bulk oxide glasses at room temperature, it gave a median 0.8 of the measured value, and 0.65 to 1.1 for eight in ten. About a quarter of those were measured as diffusivities, which we multiplied by our own heat capacities. For 19 oxide and nitride films the median was 0.8 too, but that range was 0.5 to 1.6, and it predicted the changes between one laboratory's films no better than assuming none. In–Zn and In–Ga–Zn oxides read 0.45 to 0.75, and no oxide of Hf or Zr could be checked. Other temperatures are nearly unchecked, and the cold values can be much lower still, as Si₃N₄'s was at 100 K.", "cautions": ["Some of these results are doubtful; see the notes after them."], "at_300_k_w_per_m_k": 0.817, "along_x_y_and_z_at_300_k_w_per_m_k": [0.832, 0.815, 0.804], "by_temperature_w_per_m_k": {"100 K": 0.396, "150 K": 0.552, "200 K": 0.667, "250 K": 0.753, "300 K": 0.817, "400 K": 0.901, "500 K": 0.951, "600 K": 0.982}, "notes_on_the_results": {"cautions": ["In this cell, some interpolated modes away from Γ are imaginary, and are left out."]}}, "dielectric_response": {"method": "Perturbation theory in r²SCAN+rVV10 by our DFT code, on a shifted 2×2×2 mesh, with the ions' part from the harmonic modes at Γ. One soft mode can dominate that part in a cell.", "known_error": "These weren't themselves checked against measurements. In 356 oxide cells both constants were a median 2% above those of a method in VASP, whose static constant erred by about 25% against measured oxides. That one was 1.6 to 1.8 times too high for five of nine films with much La or Zr, and only 0.4 to 0.6 of the four highest measured constants, those of Nb₂O₅, SrTa₂O₆, LaLuO₃ and a bismuth borate.", "electronic_dielectric_constant": 4.74, "static_dielectric_constant": 27.6, "mean_born_charges_e": {"Nb": 6.55, "O": -2.57, "Si": 4.02, "Ta": 6.42, "Ti": 5.34}}, "run_times": ["r²SCAN+rVV10 relaxation, perturbation theory with a field and Allen–Feldman sums in our DFT code (103 atoms): 611 s on 16 vCPUs (AMD EPYC)."]}